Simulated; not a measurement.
{"formula": "TlPaF6", "space_group": "R-3m", "property": "band gap", "method": {"name": "HSE06, without phonons or spin–orbit coupling, but for the values that name the coupling", "program": "dft", "known_error": "In our three tests on gaps that end in an empty f level, HSE06 without spin–orbit coupling lay 0 to 1.1 eV above the measured optical gap."}, "notes": ["The change that spin–orbit coupling makes to the gap is from HSE06 made self-consistent with it.", "In our tests on five halides of Tl or Pb, HSE06's gap with the coupling was 0.4 to 1.0 eV narrower than the measured one.", "Coordinates of k are in the reciprocal axes of the conventional cell.", "The remaining notes are on the crystal's structure and ground state.", "Few compounds of Pa have been made, so a missing competing phase is likelier than usual."], "structure": {"cell": {"a": 7.968, "c": 8.156}, "sites": [["Tl", "3a", 0, 0, 0], ["Pa", "3b", 0, 0, 0.5], ["F", "18h", 0.1212, 0.8788, 0.6561]], "relaxed_in": "r²SCAN", "starting_structure": "a calculated one from the Alexandria database"}, "values": {"band_gap_eV": 4.72, "gap_type": "direct", "valence_top_at": "zone-boundary point k = (0, 1, 0.5)", "conduction_bottom_at": "zone-boundary point k = (0, 1, 0.5)", "least_direct_gap_eV": 4.72, "band_gap_with_spin_orbit_eV": 4.66, "gap_type_with_spin_orbit": "indirect, but nearly direct", "least_direct_gap_with_spin_orbit_eV": 4.67}, "ground_state": {"method": "r²SCAN", "program": "dft", "energy_above_hull_meV_per_atom": 62, "band_gap_eV": 3.41, "band_gap_with_spin_orbit_eV": 3.34, "magnetic_order": "none"}, "notes_on_the_results": {"notes": ["The conduction bands are as low at a point near k = (0, 1, 0.24), to within 0.01 eV.", "The remaining notes are on the crystal's structure and ground state.", "The crystal lies 62 meV per atom above another structure of this formula, one from our own calculations in space group C2/m."]}, "run_times": {"this_property": ["HSE06 single point with band energies, 2 runs (8 atoms): 18 s (3×3×3 k-mesh, bands at 2 k-points) and 30 s (54 k-points, bands at 3 k-points) on 16 vCPUs (Intel Xeon).", "HSE06+SOC single point with band energies (8 atoms, 3×3×3 k-mesh, bands at 2 k-points): 76 s on 16 vCPUs (Intel Xeon).", "Together these used 33 vCPU-minutes."]}}